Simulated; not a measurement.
{"formula": "NaHgAlCl6", "space_group": "C2", "property": "one free layer's structure and bands, and the energy to peel it off the crystal", "method": {"name": "r²SCAN+rVV10", "program": "dft", "known_error": "In our tests its exfoliation energies lay within the wide scatter of measurements for three crystals and 35% under the one measurement for a fourth, the gaps of 11 monolayers were on average a fifth narrower than tunnelling spectra give on a substrate (which itself narrows them), and the ionisation energies of three dichalcogenides were within 0.15 eV of the usual values on a substrate, so that with the narrow gaps their affinities came out 0.4 to 0.6 eV too large, while wide-gap BN's ionisation energy was 1.5 eV too small."}, "notes": ["Energies are for each Å² that the layer has in the crystal.", "A layer's two faces differ, and the crystal's layers all point one way, so the free layer's energy includes that of the field across it, which the crystal lacks.", "Here k is in the reciprocal vectors of the layer's cell.", "The layer is polar, so its ionisation energies and affinities are for its lower face and then its upper one, by the heights in its structure.", "The layer's values leave out spin–orbit coupling, which can narrow a gap by several tenths of an eV, and move its edges, where they have Hg states.", "The shortest contact between the crystal's layers is Cl–Cl.", "The layer was relaxed with about 14 Å of vacuum between its images, keeping its symmetry, and wasn't tested for distortions or unstable vibrations.", "The space group and the ground state are the bulk crystal's, as are the sizes of the errors in the later notes, though their warnings about the method hold for the layer too.", "The remaining notes are on the crystal's structure and ground state.", "The gap of a halide in r²SCAN+rVV10 is typically 25 to 35% too narrow, by our tests."], "caution": "Some of these results are doubtful; see the notes after them.", "structure": {"free_layer": {"layer_group_in_its_standard_setting": "p112", "cell": {"a": 6.326, "b": 6.788, "gamma": 106.52}, "columns": ["element", "x", "y", "height_Å"], "atoms": [["Na", 0.0, 0.0, 0.193], ["Hg", 0.5, 0.5, -1.943], ["Al", 0.0, 0.5, 1.048], ["Cl", 0.2342, 0.191, -2.122], ["Cl", 0.7658, 0.809, -2.122], ["Cl", 0.2431, 0.7136, -0.179], ["Cl", 0.7569, 0.2864, -0.179], ["Cl", 0.1588, 0.3113, 2.122], ["Cl", 0.8412, 0.6887, 2.122]], "relaxed_in": "r²SCAN+rVV10"}, "bulk_crystal": {"cell": {"a": 6.491, "b": 13.791, "c": 5.843, "beta": 100.05}, "sites": [["Na", "2a", 0, 0, 0], ["Hg", "2b", 0, 0.34, 0.5], ["Al", "2a", 0, 0.5913, 0], ["Cl", "4c", 0.1816, 0.8351, 0.2578], ["Cl", "4c", 0.2243, 0.659, 0.824], ["Cl", "4c", 0.1937, 0.5023, 0.2597]], "relaxed_in": "r²SCAN+rVV10", "starting_structure": "a calculated one from the Alexandria database"}}, "values": {"exfoliation_energy_meV_per_Å2": null, "exfoliation_energy_without_relaxing_the_layer_meV_per_Å2": 11.0, "layer_band_gap_eV": null, "layer_spacing_in_the_crystal_Å": 6.9, "shortest_contact_between_layers_Å": 3.55}, "ground_state": {"method": "r²SCAN+rVV10", "program": "dft", "energy_above_hull_meV_per_atom": 60, "magnetic_order": "none"}, "notes_on_the_results": {"notes": ["The state of the free layer is in doubt, since its cell was still changing at our limit on its steps. So the relaxed layer's figures are unreliable, and none is given as a value. Its structure is given as its runs left it.", "Where the edges lie is less sure than the gap, since other valleys may come close.", "The layer's gap in HSE06 isn't given, since that is set up only for a layer with a gap of its own whose two faces' vacuum levels differ by under 0.5 eV.", "In the DFT code's r²SCAN+rVV10, with no dipole correction, the layer's gap is 4.14 eV with spin–orbit coupling and 4.15 eV without. Without the dipole correction, the field of the layer's images can move both these results, so neither can be set against the 4.13 eV that it has with that correction.", "The gap with spin–orbit coupling isn't given as a value, since its run lacks a dipole correction.", "The remaining notes are on the crystal's structure and ground state.", "The crystal's relaxation moved far from the starting structure."]}, "run_times": {"this_property": ["r²SCAN+rVV10 single point, 6 runs (9 atoms): from 10 s (10 k-points, cell with vacuum) to 41 s (16 k-points, cell with vacuum) on 4 vCPUs (Intel Xeon), summing to 2.4 min.", "r²SCAN+rVV10 relaxation in a fixed cell, 12 runs (9 atoms, 16 k-points, cell with vacuum): from 10 s (7 steps) to 31 s (5 steps) on 16 vCPUs (Intel Xeon), summing to 3.4 min.", "r²SCAN+rVV10 single point with band energies, 4 runs (9 atoms, cell with vacuum): from 12 s (12 k-points, bands at 24 k-points) to 51 s (16 k-points, bands at 51 k-points) on 16 vCPUs (Intel Xeon), summing to 97 s.", "r²SCAN+rVV10+SOC single point with band energies (9 atoms, 10 k-points, bands at 13 k-points, cell with vacuum): 30 s on 16 vCPUs (Intel Xeon).", "Together these used 98 vCPU-minutes."]}}